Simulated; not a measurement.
{"formula": "GaSe", "space_group": "P-6m2", "property": "Seebeck coefficient against doping and temperature", "of": {"carriers": "electrons"}, "method": {"name": "Boltzmann equation at a constant relaxation time, on HSE06's bands with spin–orbit coupling, as our own script fitted them to its levels and r²SCAN's", "program": "The DFT code and BoltzTraP2 26.3.1"}, "notes": ["BoltzTraP2 interpolated the bands from 122 k-points that symmetry leaves distinct, and misses further points near the edges by about 2 meV.", "Each mass is that of one parabolic band with as many electrons and the same conductivity or Seebeck coefficient.", "The values without an axis are for grains of all orientations side by side.", "While one sign of carrier conducts, the coefficient depends on how the relaxation time changes with energy, and not on its length. The second set of values has scattering in proportion to the density of states, which in doped crystals missed measurements by more, nearly always falling short, and sometimes had the wrong sign.", "The highest power factor is sought among the dopings of 10¹⁷ to 10²¹ per cm³ that give the coefficient the carriers' own sign, and leave the Fermi level within 0.5 eV of the gap.", "Doping only moves the Fermi level in the static crystal's bands, which is crude at 10²¹ per cm³. Phonon drag and polarons are left out, and whether the crystal can be so doped or so heated isn't calculated.", "The remaining notes are on the crystal's structure and ground state.", "The gap in r²SCAN+rVV10 is typically 20 to 30% too narrow, by our tests."], "caution": "Some of these results are doubtful; see the notes after them.", "structure": {"cell": {"a": 3.755, "c": 16.06}, "sites": [["Ga", "2g", 0, 0, 0.0757], ["Ga", "2h", "1/3", "2/3", 0.4243], ["Se", "2g", 0, 0, 0.3523], ["Se", "2i", "2/3", "1/3", 0.1478]], "relaxed_in": "r²SCAN+rVV10", "starting_structure": "a measured one from the Crystallography Open Database"}, "values": {"net_doping_per_cm3": [1e+18, 1e+19, 1e+20, 1e+21], "seebeck_coefficient_microvolt_per_K": {"300 K": [-481, -310, -166, -45], "600 K": [-631, -434, -247, -85], "900 K": [-689, -491, -296, -120]}, "seebeck_coefficient_with_scattering_by_density_of_states_microvolt_per_K": {"300 K": [-268, -93, -29, -32], "600 K": [-444, -252, -109, -54], "900 K": [-546, -351, -179, -71]}, "seebeck_coefficient_by_axis_microvolt_per_K": {"a": {"300 K": [-488, -317, -170, -44], "600 K": [-636, -439, -251, -87], "900 K": [-693, -495, -300, -124]}, "c": {"300 K": [-460, -290, -151, -49], "600 K": [-613, -417, -232, -78], "900 K": [-672, -474, -281, -105]}}, "conductivity_over_relaxation_time_1e18_per_ohm_m_s": {"300 K": [0.094, 0.87, 7.4, 64], "600 K": [0.073, 0.73, 7.0, 63], "900 K": [0.067, 0.67, 6.6, 60]}, "conductivity_over_relaxation_time_by_axis_1e18_per_ohm_m_s": {"a": {"300 K": [0.11, 0.98, 8.6, 79], "600 K": [0.086, 0.85, 8.3, 77], "900 K": [0.081, 0.8, 7.9, 74]}, "c": {"300 K": [0.071, 0.64, 5.0, 36], "600 K": [0.047, 0.47, 4.3, 35], "900 K": [0.04, 0.4, 3.9, 32]}}, "undoped_seebeck_coefficient_microvolt_per_K": {"900 K": -91}, "undoped_seebeck_coefficient_with_scattering_by_density_of_states_microvolt_per_K": {"900 K": 256}, "undoped_seebeck_coefficient_by_axis_microvolt_per_K": {"a": {"900 K": -783}, "c": {"900 K": 652}}, "undoped_conductivity_over_relaxation_time_1e18_per_ohm_m_s": {"900 K": 9.6e-05}, "undoped_conductivity_over_relaxation_time_by_axis_1e18_per_ohm_m_s": {"a": {"900 K": 7.4e-05}, "c": {"900 K": 0.00014}}, "undoped_carriers_of_each_sign_per_cm3": {"900 K": 750000000000000.0}, "fermi_level_above_the_conduction_band_bottom_eV": {"300 K": [-0.04, 0.02, 0.09, 0.27], "600 K": [-0.2, -0.08, 0.05, 0.26], "900 K": [-0.38, -0.2, -0.01, 0.25]}, "conductivity_mass_in_electron_masses": {"300 K": [0.3, 0.32, 0.38, 0.44], "600 K": [0.39, 0.39, 0.4, 0.45], "900 K": [0.42, 0.42, 0.43, 0.47]}, "seebeck_mass_in_electron_masses": {"300 K": [0.91, 1.1, 1.5, 1.5], "600 K": [1.5, 1.5, 1.5, 1.5], "900 K": [1.5, 1.5, 1.5, 1.5]}, "highest_power_factor_over_relaxation_time_1e10_W_per_m_K2_s": {"300 K": 22, "600 K": 55, "900 K": 90}, "doping_at_that_power_factor_per_cm3": {"300 K": 2e+20, "600 K": 4e+20, "900 K": 6e+20}, "seebeck_coefficient_at_that_power_factor_microvolt_per_K": {"300 K": -122, "600 K": -147, "900 K": -152}, "gap_of_these_bands_eV": 1.82}, "ground_state": {"method": "r²SCAN+rVV10", "program": "dft", "energy_above_hull_meV_per_atom": 0, "magnetic_order": "none"}, "notes_on_the_results": {"notes": ["The bands are r²SCAN's, corrected by a fit to HSE06's own levels at 47 k-points. Near the edges the fit misses a point that is left out of it by about 12 meV, on average.", "The bands have a gap of 1.82 eV, against a gap of 1.44 eV in r²SCAN with spin–orbit coupling.", "Within 0.3 eV of their bottom, the conduction bands have minima at Γ (one valley), at a point near k = (0.5, 0, 0.33) (6 valleys, 0.07 eV higher) and at L (3 valleys, 0.14 eV higher). Here k is in the reciprocal axes of the conventional cell. Near the conduction band's bottom the fit misses one of HSE06's own levels by 60 meV, so a valley there may be only the fit's, and the electrons' masses and coefficients may be well off. Valleys with a barrier of under 15 meV between them count as one.", "The undoped values hang on the gap, and the coefficient above all on the assumption that electrons and holes have the same relaxation time. At 900 K the two sets disagree even in its sign, so the bands alone don't settle it. At 900 K they hold only for a perfect crystal, since a real one's defects can outnumber so few carriers. At 900 K the coefficient can be tens of μV/K off, since the sums count no state over 18 kT from the Fermi level. At 300 and 600 K the gap is too wide for the sums to give them."], "on_the_method": {"known_error": "In our only tests with gaps over 1 eV in r²SCAN, on three oxides and TiCoSb, whose gaps reach 2.2 eV, it fell short of all 14 measured coefficients, typically by a third."}}, "run_times": {"this_property": ["r²SCAN single point, 2 runs (8 atoms): 8 s (72 k-points) and 13 s (300 k-points) on 4 vCPUs (AMD EPYC).", "r²SCAN single point with band energies, 2 runs (8 atoms, 72 k-points): 10 s (bands at 3 k-points) and 17 s (bands at 56 k-points) on 4 vCPUs (AMD EPYC).", "r²SCAN+SOC single point with band energies, 3 runs (8 atoms, 72 k-points): from 17 s (bands at 33 k-points) to 21 s (bands at 78 k-points) on 16 vCPUs (AMD EPYC), summing to 56 s.", "r²SCAN+SOC single point with band energies, 3 runs (8 atoms, 72 k-points): from 25 s (bands at 5 k-points) to 31 s (bands at 7 k-points) on 4 vCPUs (AMD EPYC), summing to 82 s.", "Gaussian-process model of a hybrid's correction to the bands, 4 runs: 1 to 2 s each on 4 vCPUs (Intel Xeon), summing to 5 s.", "HSE06+SOC single point with band energies, 3 runs (8 atoms, 25 k-points, light settings): from 2.1 min (bands at 12 k-points) to 3.2 min (bands at 18 k-points) on 16 vCPUs, summing to 7.8 min.", "BoltzTraP2, band interpolation and Boltzmann transport (8 atoms, 12 bands, 122 irreducible k-points): 6 s on 4 vCPUs (Intel Xeon).", "BoltzTraP2, band interpolation and search for valleys (8 atoms, 12 bands, 122 irreducible k-points): 4 s on 4 vCPUs (Intel Xeon).", "Together these used 2.5 vCPU-hours."]}}